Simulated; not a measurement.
{"formula": "K6H2Cl3F", "space_group": "C2/m", "property": "band gap", "method": {"name": "HSE06, without phonons or spin–orbit coupling, but for the values that name the coupling", "program": "dft"}, "notes": ["HSE06's band edges were sought on its k-mesh, at points where the ground state's bands lie at or near their edges, and where its own levels pointed to a narrower gap. So a place that symmetry doesn't fix is usually taken from those bands, and is only rough.", "Coordinates of k are in the reciprocal axes of the conventional cell."], "structure": {"cell": {"a": 18.163, "b": 4.146, "c": 8.345, "beta": 103.83}, "sites": [["K", "4i", 0.1561, 0, 0.5946], ["K", "4i", 0.1724, 0, 0.0693], ["K", "4i", 0.4956, 0, 0.2749], ["H", "4i", 0.3355, 0, 0.1702], ["Cl", "2a", 0, 0, 0], ["Cl", "4i", 0.3319, 0, 0.6652], ["F", "2c", 0, 0, 0.5]], "relaxed_in": "r²SCAN+rVV10", "starting_structure": "a calculated one from the Alexandria database"}, "values": {"band_gap_eV": 5.29, "gap_type": "indirect", "valence_top_at": "near k = (1.01, 0.42, −0.48)", "conduction_bottom_at": "near k = (0.67, 0, −0.36)", "least_direct_gap_eV": 5.49, "least_direct_gap_at": "near k = (0.67, 0, −0.36)", "band_gap_with_spin_orbit_eV": 5.29}, "ground_state": {"method": "r²SCAN+rVV10", "program": "dft", "energy_above_hull_meV_per_atom": 26, "band_gap_eV": 4.57, "magnetic_order": "none"}, "notes_on_the_results": {"notes": ["Spin–orbit coupling doesn't change the gap in r²SCAN on this structure, and so is taken not to change HSE06's."], "on_the_method": {"known_error": "In our tests on ten ionic halides to which it gave 4 to 6 eV, HSE06 was 1.1 to 2.6 eV narrower than the measured band gap."}}, "run_times": {"this_property": ["HSE06 single point with band energies (12 atoms, 25 k-points, bands at 8 k-points): 34 s on 16 vCPUs (Intel Xeon).", "r²SCAN single point, 2 runs (12 atoms): 10 s (36 k-points) and 20 s (135 k-points) on 4 vCPUs (Intel Xeon).", "r²SCAN single point with band energies (12 atoms, 36 k-points, bands at 87 k-points): 9 s on 16 vCPUs (Intel Xeon).", "r²SCAN single point with band energies, 2 runs (12 atoms, 36 k-points): 15 s (bands at 22 k-points) and 19 s (bands at 37 k-points) on 4 vCPUs (Intel Xeon).", "r²SCAN+SOC single point with band energies (12 atoms, 36 k-points, with a search for the band edges over many further k-points): 14 s on 16 vCPUs (Intel Xeon).", "Together these used 19 vCPU-minutes.", "Of these, the runs added for a study of the band edges with spin–orbit coupling (methods run: r²SCAN, r²SCAN+SOC) used 10 vCPU-minutes.", "A calculation may also rest on runs that weren't added for it."]}}